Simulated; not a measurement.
{"formula": "Rb3Cu2FeCl9", "space_group": "P-3m1", "property": "band gap", "method": {"name": "HSE06, without phonons or spin–orbit coupling", "program": "The DFT code, with its own PAW data", "known_error": "In our tests on 44 magnetic insulators of 3d metals, HSE06 missed the measured gap, mostly an edge of absorption, by 0.7 eV on average, and was usually too wide."}, "notes": ["HSE06 can hold up moments and open a false gap in a compound that is really a metal, as many with one d electron or a mixed valence are.", "The remaining notes are on the crystal's structure and ground state.", "r²SCAN+U can choose the wrong magnetic order, or give one to a crystal that really has none."], "caution": "The crystal's structure or ground state is in some doubt; see the notes after the results.", "values": {"band_gap_eV": 0.11, "gap_type": null, "least_direct_gap_eV": null, "sizes_of_the_largest_moments_within_atomic_spheres_μB": {"Fe": 4.15, "Cu": 0.32, "Cl": 0.12}}, "structure": {"cell": {"a": 6.951, "c": 8.537}, "sites": [["Rb", "1a", 0, 0, 0], ["Rb", "2d", "1/3", "2/3", 0.33], ["Cu", "2d", "1/3", "2/3", 0.8497], ["Fe", "1b", 0, 0, 0.5], ["Cl", "3e", 0.5, 0, 0], ["Cl", "6i", 0.1646, 0.8354, 0.6634]], "relaxed_in": "r²SCAN+U (U = 2.5 eV on Fe)", "starting_structure": "a calculated one from the Alexandria database"}, "ground_state": {"method": "r²SCAN+U", "program": "dft", "energy_above_hull_meV_per_atom": null, "band_gap_eV": 0.0, "magnetic_order": "ferrimagnetic"}, "notes_on_the_results": {"notes": ["By itself the majority spin has a gap of 0.11 eV, and the minority spin one of 1.64.", "The band edges were sought over the whole zone, but the least direct gap wasn't.", "HSE06's state is the lowest that the DFT code found in a search among other orbitals, spin states and valences, in the ground state's cell and magnetic order.", "It lies 5.5 meV per atom below the state that HSE06 reaches without a search, which has no gap.", "Its electrons have less symmetry than the structure, which wasn't relaxed in that state.", "A distortion would probably widen the gap.", "The search can miss a lower state, and doesn't try orders of the charges or orbitals that need a larger cell.", "The gap is from a k-mesh of 64 points, and is 2% narrower on one of 216.", "The remaining notes are on the crystal's structure and ground state.", "The Cu ions lie on a symmetry axis and, by a rough count from the net moment, may have their d level partly filled, and no run started from a Jahn–Teller distortion that alternates from ion to ion. So r²SCAN+U could have missed a gap that needs such a distortion, or an order of the orbitals or charges.", "The crystal comes out as a metal with its U, which suits insulators: a U favours moments, and an order of charges or orbitals that would open a gap can be missed."]}, "run_times": {"this_property": ["HSE06 single point (15 atoms, 4×4×4 k-mesh, spin-polarised): 32 s on 16 vCPUs (Intel Xeon).", "HSE06 search for a lower state of the electrons (15 atoms, 4×4×4 k-mesh, spin-polarised): 6.6 min on 16 vCPUs (Intel Xeon).", "HSE06 single point with a search for the band edges (15 atoms, 4×4×4 k-mesh, spin-polarised): 44 s on 16 vCPUs (Intel Xeon).", "HSE06 single point with a search for the band edges, on a denser k-mesh (15 atoms, 6×6×6 k-mesh, spin-polarised): 1.9 min on 16 vCPUs (Intel Xeon).", "Together these used 2.6 vCPU-hours."]}}